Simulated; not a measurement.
{"reaction": "SiH3(OiPr) → SiH4 + Me2CO", "what": "β-Hydride elimination from OiPr in isopropoxysilane, in the gas", "ligands": {"OiPr": "isopropoxo"}, "about": "Each species is calculated as one uncharged molecule in vacuum, in its lowest form found, whatever its form in a real solid, liquid or vapour. Molecules are chosen to fill series, and some have never been made.", "series": ["β-Hydride elimination from OiPr in MH3(OiPr), in the gas", "β-Hydride elimination from X in SiH3X, in the gas", "β-Hydride elimination from OiPr in Si(OiPr)Z3, in the gas"], "method": {"program": "The DFT code, in Gaussian basis sets, with all electrons and scalar relativity (X2C).", "structures": "Shapes, conformers and spins were searched with the learned potential OrbMol-v2. The lowest few of each spin were then relaxed in PBE0-D3(BJ), which also gave the harmonic vibrations. That used x2c-TZVPPall on C and H, and the energies' basis on other atoms.", "energies": "Single points on those structures, each with a search for lower electronic states, in x2c-TZVPPall (quadruple zeta from K on) with added diffuse functions, and with no counterpoise correction. Open shells are unrestricted, and so is a singlet where that lowers it. Each species has the spin that is lowest in ωB97M-V, which is the main method. ωB97M(2) is a double hybrid.", "CCSD(T)": "On restricted Hartree–Fock orbitals, in x2c-TZVPPall, plus MP2's change on going to x2c-QZVPPall with added diffuse functions. Hf to Hg instead have cc-pwCVTZ-PP and cc-pwCVQZ-PP, with core potentials. The valence is correlated, with any shells just under it, and the rest is frozen. It isn't extrapolated to a complete basis.", "thermal_terms": "An ideal gas at 1 bar, of rigid rotors with PBE0-D3(BJ)'s unscaled harmonic vibrations. The entropy of modes under about 100 cm⁻¹ is damped by Grimme's formula. Only one conformer counts, so entropies and free energies of floppy molecules are rough. All the methods share these terms, and the spin–orbit shift.", "charges_and_bond_orders": "Intrinsic charges and spin populations come from the DFT code's own form of intrinsic atomic orbitals, and bond orders are Wiberg–Mayer indices in similar orbitals.", "spin_orbit_coupling": "Only degenerate radicals' first-order lowering is counted, from their PBE0 orbitals, or for a free atom from the DFT code's built-in PBE atom."}, "check_against_measurements": "This kind of step is unchecked, as the check had no such case. On 16 measured enthalpies of reductive elimination (of H2, CH4, SiH4 or a halogen, mostly from groups 13 and 14), ωB97M-V is off by a mean of 11 kJ/mol (3.7%), and passes the marks that were set beforehand.", "check_of_the_search": "Of 139 random reactions that were searched again, with 2.5 times the effort and other random starts, 0 of 263 species and 2 of 32 saddles came out over 4 kJ/mol lower. The largest fall in a barrier was 41 kJ/mol (13%). The reaction enthalpies moved by a mean of 0.1 kJ/mol (0.04%). That leaves out 1 whose repeat hadn't ended.", "products_less_reactants": {"enthalpy_at_298_K_kJ_per_mol": {"ωB97M-V": 130.9, "PBE0-D3(BJ)": 131.0, "r²SCAN-D4": 128.2, "ωB97M(2)": 130.7, "CCSD(T)": 134.1}, "agreement": "The 5 values agree on its sign. They span 6 kJ/mol, or 4% of ωB97M-V's.", "its_parts_kJ_per_mol": {"ωB97M-V electronic energy": 149.5, "spin–orbit shift": 0.0, "PBE0-D3(BJ) zero-point energy": -23.2, "heating to 298 K": 4.6}, "PBE0-D3(BJ)_entropy_at_298_K_J_per_mol_K": 142, "ωB97M-V_Gibbs_energy_at_1_bar_kJ_per_mol": {"298 K": 89, "500 K": 60, "700 K": 31}, "D3(BJ)_dispersion's_part_of_PBE0's_value_kJ_per_mol": 8.7}, "barrier": {"path": "One step, in the reactant's spin, in which a hydrogen moves from the ligand's β carbon to the centre, through a four-membered ring. No other mechanism was searched, and one may be faster.", "search": "It's the lowest found in 16 tries with the learned potential OrbMol-v2, refined in PBE0-D3(BJ). It was followed downhill to both sides in PBE0-D3(BJ) too.", "check_against_measurements": "This reaction counts as unchecked, as the check had too few cases like it. A check on 9 measured activation energies (of β-hydride elimination from alkyls of B, Al and Ga, and of the decay of SiH4, Si2H6 and GeH4) missed its marks, as only 5 gave a saddle in PBE0. With ωB97M-V added for such saddles, 9 of the same cases give one, and ωB97M-V is off by a mean of 10 kJ/mol (6.3%), and most on Si2H6, whose saddle lies under its products. Its changes between like molecules are 83% off, and too few are clear for a verdict.", "from_the_separate_reactants_to_the_saddle_without_tunnelling": {"enthalpy_at_298_K_kJ_per_mol": {"ωB97M-V": 277.3, "PBE0-D3(BJ)": 265.9, "r²SCAN-D4": 261.7, "ωB97M(2)": 283.1, "CCSD(T)": 287.0}, "agreement": "The 5 values agree on its sign. They span 25 kJ/mol, or 9% of ωB97M-V's.", "its_parts_kJ_per_mol": {"ωB97M-V electronic energy": 293.0, "spin–orbit shift": 0.0, "PBE0-D3(BJ) zero-point energy": -14.7, "heating to 298 K": -1.1}, "PBE0-D3(BJ)_entropy_at_298_K_J_per_mol_K": -18, "ωB97M-V_Gibbs_energy_at_1_bar_kJ_per_mol": {"298 K": 283, "500 K": 285, "700 K": 288}, "D3(BJ)_dispersion's_part_of_PBE0's_value_kJ_per_mol": -1.6}, "saddle_in_PBE0-D3(BJ)": {"imaginary_wavenumber_cm⁻¹": 746, "breaking": [{"bond": "C–H", "length_Å": 1.503, "order": 0.33}, {"bond": "Si–O", "length_Å": 2.026, "order": 0.22}], "forming": [{"bond": "Si–H", "length_Å": 1.597, "order": 0.48}], "moving_hydrogen's_intrinsic_charge_e": -0.09, "centre's_intrinsic_charge_e": 0.76, "atoms_Å": "Si 0.000 0.000 0.000; H -1.346 -0.685 0.161; H 0.780 -1.040 -0.706; H -0.397 1.303 -0.576; C 1.110 1.851 2.449; C 1.510 0.669 1.601; C 2.254 -0.426 2.323; O 1.789 0.879 0.361; H 2.035 2.394 2.670; H 0.454 2.517 1.893; H 0.647 1.556 3.391; H 0.166 -0.004 1.589; H 2.369 -1.297 1.681; H 1.782 -0.706 3.265; H 3.251 -0.029 2.535"}}, "rates": {"method": "Transition-state theory for this one path, with no tunnelling or recrossing. It's capped where the step or its reverse would outrun the collisions of hard spheres 5 Å across. It's the forward rate alone, in the high-pressure limit, so a small molecule at a reactor's pressure can be far slower, and a surface far faster. The rates aren't checked against measurements, and an error of 10 kJ/mol changes one 8-fold at 300 °C. The methods share their entropies, whose error can be tenfold too, and isn't in the spread.", "200 °C": {"log10_of_the_rate_per_s": {"ωB97M-V": -18.5, "PBE0-D3(BJ)": -17.2, "r²SCAN-D4": -16.7, "ωB97M(2)": -19.1, "CCSD(T)": -19.5}, "spread_across_methods_in_powers_of_ten": 2.8, "in_ωB97M-V": {"set_by": "the saddle", "ΔH_kJ_per_mol": 277, "log10_of_the_prefactor_of_exp(−ΔH/RT)_per_s": 12.1}}, "300 °C": {"log10_of_the_rate_per_s": {"ωB97M-V": -13.0, "PBE0-D3(BJ)": -12.0, "r²SCAN-D4": -11.6, "ωB97M(2)": -13.5, "CCSD(T)": -13.9}, "spread_across_methods_in_powers_of_ten": 2.3, "in_ωB97M-V": {"set_by": "the saddle", "ΔH_kJ_per_mol": 277, "log10_of_the_prefactor_of_exp(−ΔH/RT)_per_s": 12.3}}, "400 °C": {"log10_of_the_rate_per_s": {"ωB97M-V": -9.1, "PBE0-D3(BJ)": -8.3, "r²SCAN-D4": -7.9, "ωB97M(2)": -9.6, "CCSD(T)": -9.9}, "spread_across_methods_in_powers_of_ten": 2.0, "in_ωB97M-V": {"set_by": "the saddle", "ΔH_kJ_per_mol": 277, "log10_of_the_prefactor_of_exp(−ΔH/RT)_per_s": 12.3}}}, "species": [{"species": "SiH3(OiPr)", "name": "isopropoxysilane", "formula": "C3H10OSi", "spin": "singlet", "starts_relaxed": {"by the learned potential": 24, "by DFT, until clearly higher": 2}, "in_PBE0-D3(BJ)": {"bonds_to_the_centre": [{"ligand": "H", "count": 2, "distances_Å": {"Si–H": 1.49}, "bond_order": 0.91, "relaxed_force_constant_N_per_m": 276, "ligand's_intrinsic_charge_e": -0.16}, {"ligand": "H", "count": 1, "distances_Å": {"Si–H": 1.48}, "bond_order": 0.95, "relaxed_force_constant_N_per_m": 290, "ligand's_intrinsic_charge_e": -0.13}, {"ligand": "OiPr", "count": 1, "distances_Å": {"Si–O": 1.64}, "bond_order": 0.8, "relaxed_force_constant_N_per_m": 474, "ligand's_intrinsic_charge_e": -0.44}], "angles_degrees": {"H–Si–H": [108, 110, 111], "H–Si–O": [107, 110, 112]}, "centre's_charge_e": {"intrinsic": 0.9, "Bader": 2.87}, "dipole_moment_D": 1.23, "highest_filled_level_eV": -8.05, "orbital_gap_eV": 7.86, "zero_point_energy_kJ_per_mol": 324.0, "entropy_at_298_K_J_per_mol_K": 359, "strongest_harmonic_infrared_bands_[cm⁻¹,km/mol]": [[958, 118], [976, 233], [1064, 146], [1163, 122], [2195, 233]], "atoms_Å": "Si 0.000 0.000 0.000; H -0.962 0.465 1.038; H -0.078 -1.486 -0.055; H -0.351 0.562 -1.323; C 3.089 1.495 1.833; C 2.142 0.338 1.609; C 2.849 -1.001 1.637; O 1.512 0.532 0.347; H 3.850 1.509 1.051; H 2.551 2.442 1.807; H 3.587 1.402 2.801; H 1.373 0.353 2.396; H 2.150 -1.821 1.464; H 3.329 -1.162 2.604; H 3.615 -1.034 0.859"}}, {"species": "SiH4", "name": "silane", "formula": "H4Si", "spin": "singlet", "starts_relaxed": {"by the learned potential": 16, "by DFT, until clearly higher": 3}, "in_PBE0-D3(BJ)": {"bonds_to_the_centre": [{"ligand": "H", "count": 4, "distances_Å": {"Si–H": 1.484}, "bond_order": 0.98, "relaxed_force_constant_N_per_m": 286, "ligand's_intrinsic_charge_e": -0.11}], "angles_degrees": {"H–Si–H": [109]}, "centre's_charge_e": {"intrinsic": 0.46, "Bader": 2.68}, "dipole_moment_D": 0.0, "highest_filled_level_eV": -9.85, "orbital_gap_eV": 9.75, "zero_point_energy_kJ_per_mol": 81.3, "entropy_at_298_K_J_per_mol_K": 205, "strongest_harmonic_infrared_bands_[cm⁻¹,km/mol]": [[904, 364], [2238, 315]], "atoms_Å": "Si 0.000 0.000 0.000; H -0.189 -1.051 -1.030; H -1.316 0.583 0.359; H 0.622 -0.597 1.207; H 0.883 1.065 -0.537"}}, {"species": "Me2CO", "name": "acetone", "formula": "C3H6O", "smiles": "CC(C)=O", "spin": "singlet"}], "run_times": ["search over shapes, conformers and spins, with the learned potential OrbMol-v2, 3 runs (5 to 15 atoms): 9 to 22 s each on 4 vCPUs (AMD EPYC, Intel Xeon).", "PBE0-D3(BJ) relaxations and vibrations, in the DFT code, 3 runs (5 to 15 atoms): 13 to 42 s each on 4 vCPUs (AMD EPYC).", "single points in four functionals, with PBE0's charges and bond orders, in the DFT code, 4 runs (5 to 15 atoms): 12 to 84 s each on 4 vCPUs (AMD EPYC).", "CCSD(T) in a triple-zeta basis, and MP2 in a quadruple-zeta one, in the DFT code, 2 runs (15 atoms): 48 to 58 s each on 16 vCPUs (AMD EPYC).", "CCSD(T) in a triple-zeta basis, and MP2 in a quadruple-zeta one, in the DFT code (5 atoms): 3 s on 4 vCPUs (AMD EPYC).", "CCSD(T) in a triple-zeta basis, and MP2 in a quadruple-zeta one, in the DFT code (10 atoms): 11 s on 8 vCPUs (AMD EPYC).", "search for the saddle point, with the learned potential OrbMol-v2 (15 atoms): 94 s on 4 vCPUs (Intel Xeon).", "PBE0-D3(BJ) saddle search and vibrations, in the DFT code (15 atoms): 315 s on 4 vCPUs (AMD EPYC)."]}